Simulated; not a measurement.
{"formula": "GaOF", "space_group": "P4_12_12", "property": "piezoelectric response", "method": {"name": "r²SCAN, from the Berry phases and stresses of strained cells, the Born charges and the vibrations at Γ, at 0 K", "program": "dft", "known_error": "In our tests of r²SCAN on three crystals like wurtzite, d₃₃ was 2 to 20% from the measured one, and a soft crystal's coefficients, or those whose electrons' and atoms' parts largely cancel, can be much further off."}, "notes": ["The coefficients are the independent ones of one domain, in Voigt's notation, with x along a and y in the plane of a and b. e is for a held strain, and d for a free crystal. Both change sign in the inverted crystal.", "The remaining notes are on the crystal's structure and ground state.", "The gap in r²SCAN is typically 20 to 30% too narrow, by our tests."], "caution": "Some of these results are doubtful; see the notes after them.", "values": {"largest_longitudinal_e_C_per_m2": 0.0, "largest_longitudinal_d_pC_per_N": 0.0, "largest_shear_d_pC_per_N": 0.8, "size_of_hydrostatic_d_pC_per_N": 0.0, "largest_longitudinal_g_mV_m_per_N": 0.0, "largest_thickness_coupling_k2_percent": 0.0, "largest_shear_thickness_coupling_k2_percent": 0.0, "largest_clamped_film_e31f_C_per_m2": 0.05, "largest_harvesting_figure_GPa": 0.03, "e_C_per_m2": {"e14": 0.05}, "d_pC_per_N": {"d14": 0.8}, "elastic_constants_GPa": {"C11": 82.9, "C12": 66.5, "C13": 125, "C33": 350, "C44": 57.4, "C66": 23.2}}, "structure": {"cell": {"a": 4.886, "c": 5.604}, "sites": [["Ga", "4a", 0.0648, 0.0648, 0], ["O", "4a", 0.3328, 0.3328, 0], ["F", "4a", 0.6895, 0.6895, 0]], "relaxed_in": "r²SCAN", "starting_structure": "a calculated one, made by putting other elements into a structure from the Materials Project or the Crystallography Open Database and relaxing it with the learned potential PET-OMat"}, "ground_state": {"method": "r²SCAN", "program": "dft", "energy_above_hull_meV_per_atom": 14, "magnetic_order": "none"}, "notes_on_the_results": {"notes": ["Its symmetry allows a shear response alone, and no longitudinal one. Of e₁₄, −0.02 comes from the electrons with the atoms held, and +0.07 from the atoms' shifts, to which the vibration at 315 cm⁻¹ (71% F and 23% O, by kinetic energy) gives +0.14.", "A plate's most nearly longitudinal thickness vibration has a coupling k² of under 0.1%, however the plate is cut. A shear thickness vibration's k² is under 0.1% in any cut.", "In a film that its substrate holds in the plane, the transverse coefficient e₃₁,f, which is the charge on its faces for a stretch in the plane, is up to 0.05 C/m² in size, with the film's normal along (x, y, z) = (0.42, 0.90, 0.09). The harvesting figure e₃₁,f²/ε is under 0.1 GPa.", "The largest shear coefficient of any cut is 0.8 pC/N in size, with the field along any direction normal to c, and the shear in the plane normal to the field. The crystal isn't polar, so an equal pressure on all sides gives no polarisation.", "No total e here reaches 0.1 C/m², and two programs' values can differ by 0.02 C/m², so e and the figures that follow from it are rough."]}, "run_times": {"this_property": ["r²SCAN DFPT Γ-point phonons, permittivity and Born charges with their ground state (12 atoms, 64 k-points, further k-points of its own for the field's response): 13 s on 16 vCPUs (AMD EPYC).", "r²SCAN single point with Berry-phase polarisation, 5 runs (12 atoms, 5×5×5 k-mesh): 10 to 16 s each on 4 vCPUs (Intel Xeon), summing to 66 s.", "Together these used 7.9 vCPU-minutes."]}}